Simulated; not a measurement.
{"molecule": "Ni(OMe)", "what": "The cross section and rate for the ionisation of methoxonickel by electrons, with its polarisability, in the gas", "formula": "CH3NiO", "ligands": {"OMe": "methoxo"}, "about": "Each species is calculated as one molecule in vacuum, in its lowest form found. Molecules are chosen to fill series, and some have never been made.", "series": ["The ions of M(OMe), in the gas", "The ions of NiX, in the gas"], "method": {"structure": "The lowest form found of the neutral, a doublet, from starts that the learned potential OrbMol-v2 proposed. It was relaxed in ωB97X-D3(BJ), in PySCF.", "cross_section": "The binary-encounter-Bethe (BEB) model of Kim and Rudd (Phys. Rev. A 50, 3954), a formula with no fitted constant, on the binding and kinetic energies of Hartree–Fock orbitals from PySCF 2.15.1. Those are in def2-TZVP. The highest level is moved to ωB97M-V's vertical ionisation energy, as is any that lies above that, and the others keep Hartree–Fock's energies, which are often too deep. The rates depend strongly on those levels, so they're rougher than the peak. It's the total over all the ions that a collision gives, but leaves out excitation followed by autoionisation. Orbitals of like energies are listed together. Atoms beyond Ne have that basis uncontracted, and SBKJC core potentials, after Huo and Kim (Chem. Phys. Lett. 319, 576). Ionisation from those cores is left out.", "on_G₀W₀'s_levels": "The same sum, on ωB97X-D3(BJ)'s orbitals in that basis, with their binding energies from PySCF's G₀W₀ (density-fitted, by analytic continuation), and with no level moved. Each estimates a band of the photoelectron spectrum, without spin–orbit coupling, though beyond about 20 eV a real band often breaks up into satellites. Levels that DFT puts deeper than 40 eV only keep DFT's energies, and are marked so. A level's make-up is Löwdin's, in the free atoms' orbitals. Each spin has levels of its own, which only roughly stand for the ion's multiplets.", "dipole_and_polarisability": "ωB97M-V without its VV10 term, in PySCF, with all electrons in x2c-TZVPPall and diffuse functions. The polarisability is the electronic part alone, from the dipole in small static fields."}, "checks_against_measurements": ["On 1 measured peak cross section of a transition metal's compound, BEB on Hartree–Fock's levels is off by 0.30 Å² (2.0%), but that is too few to judge. BEB on G₀W₀'s levels is off by 9.7%.", "The rates, and the cross sections away from the peak, aren't checked.", "On 23 measured first photoelectron bands of transition metals' compounds (mostly closed shells), G₀W₀ is off by a mean of 0.25 eV (2.6%) and at most 0.7 eV, which passes the limit of 5% that was set beforehand. Their deeper levels aren't checked.", "On 16 measured polarisabilities (of hydrides, halides, three metallocenes and OsO4), ωB97M-V is off by a mean of 0.31 Å³ (3.6%), which passes the limit of 6% that was set beforehand, as do its trends. It had no case like this one, so this counts as unchecked."], "doubts": ["Some of these results are doubtful; see the notes after them."], "vertical_ionisation_energy_eV": {"ωB97M-V": 7.99, "PBE0-D3(BJ)": 7.88, "r²SCAN-D4": 7.82, "B2GP-PLYP-D3(BJ)": 7.81, "CCSD(T)": 7.99}, "Hartree–Fock_orbitals_[binding_eV,kinetic_eV,electrons]": [[7.8, 15.5, 1, "moved to the ionisation energy"], [10.9, 59.3, 3], [11.5, 55.5, 1], [14.9, 70.2, 2], [15.7, 54.7, 1], [15.9, 40.5, 2], [16.5, 40.8, 1], [17.7, 236.7, 1], [17.8, 209.9, 2], [19.7, 241.6, 3], [20.8, 220.2, 1], [21.1, 252.2, 1], [24.0, 42.9, 1], [24.1, 54.5, 1], [34.7, 70.3, 2], [86.7, 125.6, 3], [93.7, 127.6, 3], [133.4, 66.3, 1], [139.1, 66.8, 1], [306.1, 436.0, 2], [557.6, 794.4, 2]], "BEB_cross_section_Å²": {"8 eV": 0.00176, "10 eV": 0.346, "12 eV": 0.795, "15 eV": 1.59, "20 eV": 3.02, "30 eV": 5.18, "50 eV": 7.07, "70 eV": 7.59, "100 eV": 7.57, "200 eV": 6.44, "500 eV": 4.12, "1000 eV": 2.61}, "its_peak": {"eV": 82, "Å²": 7.64}, "BEB_rate_coefficient_for_Maxwellian_electrons_m³_per_s": {"kT = 2 eV": {"value": 4.2e-16, "with_the_methods'_highest_and_lowest_ionisation_energies": [4.2e-16, 4.6e-16]}, "kT = 3 eV": {"value": 2.4e-15, "with_the_methods'_highest_and_lowest_ionisation_energies": [2.4e-15, 2.6e-15]}, "kT = 5 eV": {"value": 1.2e-14, "with_the_methods'_highest_and_lowest_ionisation_energies": [1.2e-14, 1.3e-14]}, "kT = 10 eV": {"value": 5.6e-14, "with_the_methods'_highest_and_lowest_ionisation_energies": [5.6e-14, 5.7e-14]}}, "on_G₀W₀'s_levels": {"G₀W₀_levels_[binding_eV,kinetic_eV,electrons,make-up]": [[7.8, 123.2, 1, "46% Ni 3d, 32% Ni 4s"], [8.6, 190.6, 1, "75% Ni 3d"], [8.7, 109.0, 1, "46% O 2p, 28% Ni 3d"], [9.0, 212.7, 1, "91% Ni 3d"], [9.1, 83.6, 1, "72% O 2p"], [9.3, 78.0, 1, "65% O 2p"], [9.3, 209.9, 1, "87% Ni 3d"], [9.5, 220.0, 1, "89% Ni 3d"], [9.9, 229.9, 2, "97% Ni 3d"], [10.3, 140.1, 1, "52% Ni 3d, 28% O 2p"], [10.9, 159.2, 1, "61% Ni 3d"], [11.7, 204.5, 1, "84% Ni 3d"], [14.0, 55.3, 2, "40% O 2p, 32% C 2p"], [14.5, 31.4, 1, "51% C 2p, 27% H 1s"], [14.6, 42.4, 1, "46% C 2p, 23% H 1s"], [14.7, 48.0, 1, "37% C 2p, 35% O 2p"], [14.8, 56.1, 1, "38% O 2p, 33% C 2p"], [21.1, 45.2, 2, "36% C 2s, 33% H 1s"], [29.1, 70.6, 2, "66% O 2s"], [72.5, 124.9, 4, "100% Ni 3p", "DFT's"], [74.6, 125.6, 2, "100% Ni 3p", "DFT's"], [114.0, 65.9, 2, "100% Ni 3s", "DFT's"], [279.8, 435.6, 2, "99% C 1s", "DFT's"], [521.5, 793.9, 2, "100% O 1s", "DFT's"]], "BEB_cross_section_Å²": {"8 eV": 0.00675, "10 eV": 0.279, "12 eV": 0.884, "15 eV": 1.86, "20 eV": 3.69, "30 eV": 6.26, "50 eV": 8.66, "70 eV": 9.47, "100 eV": 9.69, "200 eV": 8.6, "500 eV": 5.7, "1000 eV": 3.66}, "its_peak": {"eV": 95, "Å²": 9.7}, "BEB_rate_coefficient_for_Maxwellian_electrons_m³_per_s": {"kT = 2 eV": 4.3e-16, "kT = 3 eV": 2.7e-15, "kT = 5 eV": 1.5e-14, "kT = 10 eV": 6.7e-14}, "agreement": "Its first level, at 7.83 eV, is 2% below ωB97M-V's vertical ionisation energy without its spin–orbit shift. Its peak is 27% above that on Hartree–Fock's levels, and its rate at kT = 3 eV is 11% above theirs."}, "in_ωB97M-V": {"dipole_moment_D": 3.47, "mean_polarisability_Å³": 7.96}, "atoms_in_ωB97X-D3(BJ)_Å": "Ni 0.000 0.000 0.000; C 0.415 1.302 -2.442; O 0.925 0.491 -1.415; H 0.127 2.301 -2.085; H 1.191 1.437 -3.209; H -0.462 0.860 -2.936", "notes_on_the_results": {"doubts": ["Hartree–Fock settled in another electronic state than DFT's, so the sum on its levels is rougher than usual.", "In the reference determinant of CCSD(T), Ni(OMe) is a mixture of spins (⟨S²⟩ is 1.41, against 0.75 for a pure doublet), which makes CCSD(T) and B2GP-PLYP-D3(BJ) less sure.", "In B2GP-PLYP-D3(BJ), Ni(OMe) slid away from the electronic state that it started in."]}, "run_times": ["ωB97X-D3(BJ) relaxations of a neutral species, with its vibrations, and its single points in four functionals and with spin–orbit coupling, and its ions at that structure, its Hartree–Fock orbitals and its dipole in small fields, in PySCF (6 atoms): 836 s on 4 vCPUs (AMD EPYC).", "ωB97X-D3(BJ) single points of a neutral and its cation, with the neutral's Hartree–Fock orbitals and G0W0 levels, in PySCF (6 atoms): 77 s on 4 vCPUs (Intel Xeon)."]}